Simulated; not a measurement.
{"formula": "Pu(OH)2Cl", "space_group": "P2_1/m", "property": "Bader charges", "method": {"name": "r²SCAN+U (U = 1 eV on Pu), with Bader's analysis of the density", "program": "our DFT code", "known_error": "In our tests on over 100 crystals, our DFT code's and VASP's mean charges of an element differed by 0.01 e in the median, and by about 0.3 e at most, in perchlorates, where our DFT code's match a calculation with all the electrons."}, "notes": ["A Bader charge is not an oxidation state: in a salt it's usually smaller, and in an alloy it also counts how the atoms share the space.", "Our own script averages the atoms' charges, and gives any maximum of the density on a bond between two like atoms of a non-metal or metalloid to those atoms.", "The values leave out spin–orbit coupling.", "The remaining notes are on the crystal's structure and ground state.", "With spin–orbit coupling a gap in r²SCAN+U is usually too narrow, so it needn't be nearer the real one than the gap without.", "r²SCAN+U can choose the wrong magnetic order, or give one to a crystal that really has none."], "caution": "The crystal's structure or ground state is in some doubt; see the notes after the results.", "structure": {"cell": {"a": 6.206, "b": 3.909, "c": 6.857, "beta": 113.55}, "sites": [["Pu", "2e", 0.1838, 0.25, 0.3632], ["O", "2e", 0.0777, 0.25, 0.6648], ["O", "2e", 0.6039, 0.25, 0.4248], ["H", "2e", 0.2061, 0.25, 0.8035], ["H", "2e", 0.6147, 0.25, 0.2881], ["Cl", "2e", 0.7437, 0.25, 0.9447]], "relaxed_in": "r²SCAN+U (U = 1 eV on Pu)", "starting_structure": "a calculated one from the Open Quantum Materials Database"}, "values": {"mean_charges_e": {"Pu": 2.2, "O": -1.29, "H": 0.58, "Cl": -0.77}, "mean_basin_volumes_Å3": {"Pu": 17.9, "O": 13.0, "H": 2.5, "Cl": 27.3}}, "ground_state": {"method": "r²SCAN+U", "program": "our DFT code", "energy_above_hull_meV_per_atom": 0, "magnetic_order": "antiferromagnetic"}, "notes_on_the_results": {"notes": ["The remaining notes are on the crystal's structure and ground state.", "The ground state's moments on plutonium are the spins alone, without the orbital moments that spin–orbit coupling brings. The real moments on plutonium, and their order, may be quite different, or they may vanish."]}, "run_times": {"this_property": ["Our DFT code, r²SCAN+U single point with Bader charges (24 atoms, 120 k-points, spin-polarised): 40 s on 16 vCPUs (Intel Xeon)."]}}